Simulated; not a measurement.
{"molecule": "MoMeCl5", "what": "The cross section and rate for the ionisation of pentachloro(methyl)molybdenum by electrons, with its polarisability, in the gas", "formula": "CH3Cl5Mo", "ligands": {"Me": "methyl"}, "about": "Each species is calculated as one molecule in vacuum, in its lowest form found. Molecules are chosen to fill series, and some have never been made.", "series": ["The ions of MoCl5X, in the gas", "The ions of MoMe₆₋ₙClₙ, in the gas", "The ions of MoMeClₙ, in the gas"], "method": {"structure": "The lowest form found of the neutral, a singlet, from starts that the learned potential OrbMol-v2 proposed. It was relaxed in ωB97X-D3(BJ), in PySCF.", "cross_section": "The binary-encounter-Bethe (BEB) model of Kim and Rudd (Phys. Rev. A 50, 3954), a formula with no fitted constant, on the binding and kinetic energies of Hartree–Fock orbitals from PySCF 2.15.1. Those are in def2-TZVP. The level with the largest share (90%) of the orbital that ωB97X-D3(BJ)'s ion lacks is moved to ωB97M-V's vertical ionisation energy, as is any that lies above that, and the others keep Hartree–Fock's energies, which are often too deep. The rates depend strongly on those levels, so they're rougher than the peak. It's the total over all the ions that a collision gives, but leaves out excitation followed by autoionisation. Orbitals of like energies are listed together. Atoms beyond Ne have that basis uncontracted, and SBKJC core potentials, after Huo and Kim (Chem. Phys. Lett. 319, 576). Ionisation from those cores is left out.", "on_G₀W₀'s_levels": "The same sum, on ωB97X-D3(BJ)'s orbitals in that basis, with their binding energies from PySCF's G₀W₀ (density-fitted, by analytic continuation), and with no level moved. Each estimates a band of the photoelectron spectrum, without spin–orbit coupling, though beyond about 20 eV a real band often breaks up into satellites. Levels that DFT puts deeper than 40 eV only keep DFT's energies, and are marked so. A level's make-up is Löwdin's, in the free atoms' orbitals.", "dipole_and_polarisability": "ωB97M-V without its VV10 term, in PySCF, with all electrons in x2c-TZVPPall and diffuse functions. The polarisability is the electronic part alone, from the dipole in small static fields."}, "checks_against_measurements": ["On 1 measured peak cross section of a transition metal's compound, BEB on Hartree–Fock's levels is off by 0.30 Å² (2.0%), but that is too few to judge. BEB on G₀W₀'s levels is off by 9.7%.", "The rates, and the cross sections away from the peak, aren't checked.", "On 23 measured first photoelectron bands of transition metals' compounds (mostly closed shells), G₀W₀ is off by a mean of 0.25 eV (2.6%) and at most 0.7 eV, which passes the limit of 5% that was set beforehand. Their deeper levels aren't checked.", "On 16 measured polarisabilities (of hydrides, halides, three metallocenes and OsO4), ωB97M-V is off by a mean of 0.31 Å³ (3.6%), which passes the limit of 6% that was set beforehand, as do its trends. It had no case like this one, so this counts as unchecked."], "vertical_ionisation_energy_eV": {"ωB97M-V": 9.96, "PBE0-D3(BJ)": 9.69, "r²SCAN-D4": 9.51, "B2GP-PLYP-D3(BJ)": 9.86, "CCSD(T)": 9.91}, "Hartree–Fock_orbitals_[binding_eV,kinetic_eV,electrons]": [[11.1, 30.9, 2, "moved to the ionisation energy"], [11.8, 25.6, 2], [11.9, 30.1, 2], [12.3, 24.6, 2], [12.6, 26.1, 4], [12.8, 24.2, 2], [13.8, 23.7, 2], [14.2, 24.6, 2], [14.2, 27.8, 2], [14.7, 23.7, 2], [15.2, 27.6, 2], [15.7, 24.3, 4], [16.1, 31.0, 2], [16.9, 31.3, 2], [18.0, 25.7, 4], [27.2, 34.2, 2], [28.9, 16.2, 2], [29.9, 16.2, 6], [30.8, 14.8, 2], [56.4, 50.8, 6], [88.2, 33.4, 2], [308.0, 436.0, 2]], "BEB_cross_section_Å²": {"10 eV": 0.00552, "12 eV": 0.303, "15 eV": 2.31, "20 eV": 7.46, "30 eV": 14.6, "50 eV": 20.5, "70 eV": 21.7, "100 eV": 21.1, "200 eV": 16.6, "500 eV": 9.63, "1000 eV": 5.81}, "its_peak": {"eV": 73, "Å²": 21.7}, "BEB_rate_coefficient_for_Maxwellian_electrons_m³_per_s": {"kT = 2 eV": {"value": 3.4e-16, "with_the_methods'_highest_and_lowest_ionisation_energies": [3.4e-16, 3.8e-16]}, "kT = 3 eV": {"value": 3.4e-15, "with_the_methods'_highest_and_lowest_ionisation_energies": [3.4e-15, 3.6e-15]}, "kT = 5 eV": {"value": 2.5e-14, "with_the_methods'_highest_and_lowest_ionisation_energies": [2.5e-14, 2.6e-14]}, "kT = 10 eV": {"value": 1.4e-13, "with_the_methods'_highest_and_lowest_ionisation_energies": [1.4e-13, 1.5e-13]}}, "on_G₀W₀'s_levels": {"G₀W₀_levels_[binding_eV,kinetic_eV,electrons,make-up]": [[10.1, 31.1, 2, "82% Cl 3p"], [10.8, 26.0, 2, "99% Cl 3p"], [10.9, 30.7, 2, "80% Cl 3p"], [11.2, 25.1, 2, "98% Cl 3p"], [11.6, 25.8, 6, "95% Cl 3p"], [12.7, 24.8, 4, "86% Cl 3p"], [12.9, 28.6, 2, "79% Cl 3p"], [13.4, 25.1, 2, "70% Cl 3p"], [13.8, 28.2, 2, "67% Cl 3p"], [14.1, 25.8, 4, "66% Cl 3p, 22% Mo 4d"], [14.2, 30.1, 2, "59% Cl 3p, 32% Mo 4d"], [15.0, 31.4, 2, "62% Cl 3p, 29% Mo 4d"], [15.8, 25.7, 4, "42% C 2p, 24% H 1s"], [23.1, 34.9, 2, "50% C 2s, 37% H 1s"], [24.1, 16.1, 2, "91% Cl 3s"], [25.1, 16.4, 6, "92% Cl 3s"], [25.7, 14.8, 2, "78% Cl 3s"], [49.8, 50.6, 6, "98% Mo 4p", "DFT's"], [77.2, 33.5, 2, "97% Mo 4s", "DFT's"], [281.0, 435.5, 2, "99% C 1s", "DFT's"]], "BEB_cross_section_Å²": {"12 eV": 0.719, "15 eV": 3.99, "20 eV": 10.4, "30 eV": 18.6, "50 eV": 24.8, "70 eV": 25.8, "100 eV": 24.7, "200 eV": 19.1, "500 eV": 11.0, "1000 eV": 6.57}, "its_peak": {"eV": 68, "Å²": 25.8}, "BEB_rate_coefficient_for_Maxwellian_electrons_m³_per_s": {"kT = 2 eV": 5.7e-16, "kT = 3 eV": 5.2e-15, "kT = 5 eV": 3.6e-14, "kT = 10 eV": 1.9e-13}, "agreement": "Its first level, at 10.09 eV, is 1% above ωB97M-V's vertical ionisation energy. Its peak is 19% above that on Hartree–Fock's levels, and its rate at kT = 3 eV is 53% above theirs."}, "in_ωB97M-V": {"dipole_moment_D": 2.1, "mean_polarisability_Å³": 21.2}, "atoms_in_ωB97X-D3(BJ)_Å": "Mo 0.000 0.000 0.000; C 0.903 1.138 1.575; H 1.347 2.066 1.241; H 1.562 0.560 2.207; H -0.081 1.303 2.051; Cl -0.367 2.070 -0.786; Cl -2.264 -0.233 0.112; Cl 2.339 0.062 -0.403; Cl 0.181 -1.193 -1.881; Cl 0.131 -1.596 1.572", "run_times": ["ωB97X-D3(BJ) relaxations of a neutral species, with its vibrations, and its single points in four functionals and with spin–orbit coupling, and its ions at that structure, its Hartree–Fock orbitals and its dipole in small fields, in PySCF (10 atoms): 2,445 s on 8 vCPUs (AMD EPYC).", "ωB97X-D3(BJ) single points of a neutral and its cation, with the neutral's Hartree–Fock orbitals and G0W0 levels, in PySCF (10 atoms): 189 s on 8 vCPUs (Intel Xeon)."]}